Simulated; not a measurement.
{"formula": "Rb2GeS3", "space_group": "C2/m", "property": "point defect", "of": {"defect": "S vacancy", "site": ["S", "4i", 0.3873, 0, 0.5949]}, "method": {"name": "r²SCAN+rVV10 supercell at one k-point, searched from several starting structures in PBEsol, corrected for its size, and set against HSE06's band edges", "program": "VASP 6.6.1, with our DFT code for the band edges and the permittivity, and pydefect 0.10.1 for the correction", "known_error": "Seven anion vacancies' levels were 0.6 eV from measured ones on average; formation energies were 0.5 eV off for Schottky and Frenkel pairs, nearly all in halides, and a like calculation of neutral oxygen vacancies was 0.8 eV off."}, "notes": ["The remaining notes are on the crystal's structure and ground state.", "The gap in r²SCAN+rVV10 is typically 20 to 30% too narrow, by our tests."], "caution": "Some of these results are doubtful; see the notes after them.", "structure": {"cell": {"a": 13.328, "b": 6.864, "c": 9.581, "beta": 124.89}, "sites": [["Rb", "4i", 0.082, 0, 0.3626], ["Rb", "4i", 0.3059, 0, 0.1844], ["Ge", "4i", 0.3804, 0, 0.8144], ["S", "4g", 0, 0.2552, 0], ["S", "4i", 0.2035, 0, 0.7739], ["S", "4i", 0.3873, 0, 0.5949]], "relaxed_in": "r²SCAN+rVV10", "starting_structure": "a measured one from the Crystallography Open Database"}, "values": {"host_band_gap_eV": 3.39, "stable_charges": [2, 1, 0], "further_charges_may_be_stable": true, "transition_levels": [{"charges": "+2/+1", "above_valence_band_eV": 0.39, "below_conduction_band_eV": 3.0}, {"charges": "+1/0", "above_valence_band_eV": 0.98, "below_conduction_band_eV": 2.42}], "formation_energy_with_fermi_level_at_valence_band_top_eV": {"+2": -0.65, "+1": -0.25, "0": 0.72}, "formation_energy_with_fermi_level_in_mid_gap_eV": 0.72, "growth_for_these_energies": {"favours_the_defect": "most", "chemical_potentials_from_elements_at_0_K_eV": {"S": -1.01}, "in_equilibrium_with": ["elemental Ge", "solid Rb₃GeS₃ (structure by analogy)"]}, "opposite_growth": {"chemical_potentials_from_elements_at_0_K_eV": {"S": -0.04}, "in_equilibrium_with": ["solid Rb₂GeS₄ (structure by analogy)"], "adds_to_formation_energy_eV": 0.98}, "unpaired_electrons": {"+2": 0, "+1": 1, "0": 0}, "capture_of_a_carrier": {"charge_before": 1, "captures": "electron", "zero_phonon_line_eV": 2.41, "relaxation_energy_eV": 1.02, "mean_phonon_energy_meV": 33, "huang_rhys_factor": 31.2, "classical_barrier_to_nonradiative_capture_eV": 0.48, "emission_peak_if_radiative_eV": 1.4, "emission_width_at_300_K_eV": 0.57}}, "ground_state": {"method": "r²SCAN+rVV10", "program": "our DFT code", "energy_above_hull_meV_per_atom": 0, "magnetic_order": "none"}, "notes_on_the_results": {"notes": ["Charges from +2 to 0 were calculated, in a supercell of 48 atoms whose images lie 11.8 Å apart. There, at one mean-value k-point, away from Γ, VASP relaxed seven defect structures with PBEsol, and then, with r²SCAN+rVV10, the best at each charge that the defect held. A relaxation stops, often at its first step in the second functional, once it is predicted to gain under 4 meV more in the first or 8 meV in the second, and that gain is counted. One that runs out of steps may have up to 50 meV left. The size correction (after Kumagai and Oba) uses a static permittivity of 6.2 to 7.6 by axis. Of three sites it is on the one that is lowest at a charge of +2, by 0.08 and 0.32 eV in PBEsol. Its other charges were started only there, and on another site its levels may differ.", "Aligned by the mean electrostatic potential, HSE06's valence-band top lies 0.43 eV below r²SCAN+rVV10's, and its conduction-band bottom 0.33 eV above r²SCAN+rVV10's, whose gap is 2.64 eV with the supercell's settings. Unless it is said below, a deep level stays put while those edges move, so its depth changes by that edge's shift.", "At a charge of +2, its nearest Ge (at first 2.16 Å away) moves about 0.7 Å outwards. At a charge of +1, with one unpaired electron and 94% of the atoms' spin on one Ge and three S, its nearest Ge (at first 2.16 Å away) moves about 0.05 Å outwards. At a charge of 0, its nearest Ge (at first 2.16 Å away) moves about 0.35 Å inwards.", "At a charge of +1 the defect can capture an electron from the conduction-band bottom, which frees 2.41 eV. The atoms then move, by 5.1 amu^½ Å in mass-weighted distance, and give 1.02 eV to phonons, so the emission peaks at 1.40 eV. Of that relaxation, 0.24 eV is the correction for the cell's size, mostly for the ions' polarisation beyond it. The motion and its forces are only those within the cell. By the forces that set off that motion, the phonons' mean energy is 33 meV, and so the Huang–Rhys factor is 31. That makes the band 0.43 eV wide at half its height in the cold, and 0.57 eV at 300 K. The two states' parabolas cross 0.48 eV up, which is the classical barrier to capture without light. Any error in HSE06's gap passes into these energies. Stiff modes rule the phonons' mean energy, so the Huang–Rhys factor is a lower bound. The electron is taken from its band's edge, though by this method it first traps itself in this crystal, by 0.36 eV, which would lower the zero-phonon line by as much. In our tests in GaN, this method's emission peaks were 0.15 to 0.9 eV too low.", "No run was made at a negative charge, since the search stops where PBEsol shows no level of the defect's own for more electrons, so such a state isn't ruled out.", "A separate search, for the crystal's doping limits, found this defect lower, with a formation energy at the valence-band top of 7.18 eV at a charge of −2, though perhaps on another site. So a stable charge or a level may be missing or wrong here.", "With the Fermi level less than 0.32 eV above the valence-band top its energy is below zero, so it would form until it had pushed the Fermi level back.", "The level (+2/+1) lies inside r²SCAN's own valence band, and would leave the gap if it moved with that edge to HSE06's. By this method, the last hole at a charge of +2 is bound hardly more deeply, if at all, than one that traps itself in the perfect crystal, which gains 0.33 eV with its self-interaction avoided. So it may belong or pass to the host, and that charge may not be stable. HSE06 often makes so wide a gap too narrow, by a few tenths of an eV or, in the widest, by over 2 eV, so levels may lie further from one edge or both than is given, and one just inside the true gap may be missed. The edges' error also passes into the formation energies of charged states, and of those with a shallow or localised carrier.", "The remaining notes are on the crystal's structure and ground state.", "Learned potentials relaxed some other structures of this formula and put them higher, and DFT didn't calculate them, so one may still be lower."]}, "run_times": {"this_property": ["Our DFT code, r²SCAN single point, 2 runs (12 atoms): 7 s (30 k-points) and 13 s (108 k-points) on 4 vCPUs (AMD EPYC).", "Our DFT code, r²SCAN single point with band energies (12 atoms, 30 k-points, bands at 69 k-points): 7 s on 16 vCPUs (AMD EPYC).", "Our DFT code, r²SCAN single point with band energies (12 atoms, 30 k-points, bands at 11 k-points): 9 s on 4 vCPUs (AMD EPYC).", "Our DFT code, HSE06 single point with band energies (12 atoms, 30 k-points, bands at 2 k-points): 1.7 min on 16 vCPUs (Intel Xeon).", "Our DFT code, r²SCAN single point with band energies (12 atoms, 60 k-points, bands at 4 k-points): 12 s on 4 vCPUs (Intel Xeon).", "Our DFT code, r²SCAN DFPT Γ-point phonons, permittivity and Born charges with their ground state (12 atoms, 45 k-points, further k-points of its own for the field's response): 37 s on 16 vCPUs (Intel Xeon).", "pydefect, finite-size charge corrections, 9 runs: 2 to 3 s each on 4 vCPUs (AMD EPYC), summing to 23 s.", "Its runs, timed or not, include those on the perfect crystal, and any on an element, but not those behind its hull of competing phases."]}}